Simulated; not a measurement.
{"formula": "Mg3Zr2NbN6", "space_group": "C2/m", "property": "optical response and colour of a metal", "method": {"name": "r²SCAN", "program": "dft", "known_error": "In our tests on 21 metals, its reflectance near 633 nm missed the measured one by 4 percentage points in the median, but by 19 to 28 in copper, TiN and AuAl₂, and in an earlier test by 38 in VN."}, "notes": ["The spectrum is that of independent particles, without local fields or spin–orbit coupling. The free electrons' damping isn't calculated, but taken as 0.1 eV. The transitions between bands are smeared by 0.1 eV, and their lifetimes, which would smooth peaks and dips, are left out.", "A reflectance is a flat surface's at normal incidence, and the colour is that of its mirror reflection in daylight. They and ε are means over polarisations. The film is free-standing and has that mean ε, and the sunlight is AM1.5G. The sphere is far smaller than the wavelength, and a value for a range is a mean over photon energy.", "The lowest plasmon is taken as the first energy at which ε₁ rises through zero with an ε₂ under 2, or under 5 if that zero is sharp. The strongest peak of energy loss can lie far higher."], "structure": {"cell": {"a": 13.726, "b": 3.157, "c": 6.302, "beta": 102.81}, "sites": [["Mg", "2a", 0, 0, 0], ["Mg", "4i", 0.3347, 0, 0.6683], ["Zr", "4i", 0.3344, 0, 0.1682], ["Nb", "2c", 0, 0, 0.5], ["N", "4i", 0.1609, 0, 0.5813], ["N", "4i", 0.1677, 0, 0.0783], ["N", "4i", 0.4996, 0, 0.2608]], "relaxed_in": "r²SCAN", "starting_structure": "a calculated one from the Alexandria database"}, "values": {"unscreened_plasma_energy_of_free_electrons_eV": 3.13, "least_unscreened_plasma_energy_over_polarisations_eV": 2.31, "polarisation_of_plasmon_and_onset": "in the direction in which the crystal conducts best", "lowest_plasmon_eV": 1.36, "interband_onset_eV": null, "width_of_clear_window_above_plasmon_eV": 1.24, "reflectance_percent": {"450 nm": 33, "550 nm": 22, "633 nm": 18, "650 nm": 17}, "permittivity_at_633_nm": {"ε1": 6.0, "ε2": 0.45}, "interband_ε2": {"0.5 eV": 3.7, "0.75 eV": 1.5, "1 eV": 2.0, "1.25 eV": 0.8, "1.5 eV": 0.51, "2 eV": 0.31, "3 eV": 9.3, "5 eV": 4.3}, "colour_CIELAB": {"L*": 54, "a*": 1, "b*": -16, "C*": 16}, "sunlight_absorbed_by_an_opaque_piece_percent": 69, "daylight_through_a_10_nm_film_percent": 83, "width_of_hyperbolic_range_eV": 0.11, "absorption_of_a_small_sphere_in_water_um2_per_um3": {"400 to 700 nm": 2.9, "700 to 1350 nm": 12}, "mean_interband_ε2_from_800_to_2500_nm": 1.5}, "ground_state": {"method": "r²SCAN", "program": "dft", "energy_above_hull_meV_per_atom": 52, "magnetic_order": "none"}, "notes_on_the_results": {"notes": ["The free electrons' plasma energy is 3.13 eV (3.9 along b, 2.9 at 50° from a and 2.3 at 38° from c). The plasmon is given for light polarised in the direction in which the crystal conducts best. With the transitions between bands, the lowest plasmon lies at 1.36 eV, where that polarisation's ε₁ rises through zero and ε₂, with the free electrons' part, is 0.92.", "Up to 8 eV, the mean ε₂ of the transitions between bands has a local peak of 11 at 3.2 eV. For light polarised in the direction in which the crystal conducts best, the ε₂ of the transitions between bands is already over 1 at 0.3 eV, the lowest energy that is looked at, so no onset is given. But it falls under 1 higher up. Counting only energies below 5 eV, it stays there longest from 0.54 eV, and that stretch ends at 2.59 eV. It stays under 1 from the plasmon up to 2.59 eV, which is a clear window of 1.24 eV.", "At 633 nm, depending on the polarisation, the reflectance runs from 16 to 19%, a contrast of 3 points.", "Between 0.5 and 5 eV, a small sphere of it in water absorbs with its most prominent peak at 1.15 eV, where its cross-section for each volume is 47 μm² per μm³ and ε is −3.5 + 1.2i for the polarisation that absorbs most. The sphere's plasmon needs ε₁ near −3.5 and a small ε₂.", "From 1.17 eV to 1.28 eV the crystal is hyperbolic: ε₁ is negative for one polarisation and positive for another, and in both larger in size than ε₂. The loss matters least at 1.24 eV, where ε is −1.7 + 1.1i along b and 2.3 + 1.4i at 13° from c. Its lower end is set by the positive ε₁, and just beyond it ε is 1.6 + 1.7i at 14° from c. Its upper end is set by the negative ε₁, and just beyond it ε is −0.93 + 1.0i along b.", "The remaining notes are on the crystal's structure and ground state.", "The ground state's Fermi level lies about 1.0 eV above a gap of about 0.8 eV, with 1 electron between them for every 12 atoms."]}, "run_times": {"this_property": ["r²SCAN single point with independent-particle optics (12 atoms, 540 k-points, 270-point k-mesh for the optics, 110 bands, k·p interpolation between the k-points): 32 s on 16 vCPUs (AMD EPYC)."]}}